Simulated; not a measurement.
{"formula": "Ni2CoSb", "space_group": "P4/mmm", "property": "Bader charges", "method": {"name": "r²SCAN, with Bader's analysis of the density", "program": "our DFT code", "known_error": "In our tests on over 100 crystals, our DFT code's and VASP's mean charges of an element differed by 0.01 e in the median, and by about 0.3 e at most, in perchlorates, where our DFT code's match a calculation with all the electrons."}, "notes": ["A Bader charge is not an oxidation state: in a salt it's usually smaller, and in an alloy it also counts how the atoms share the space.", "Our own script averages the atoms' charges, and gives any maximum of the density on a bond between two like atoms of a non-metal or metalloid to those atoms.", "Electrons between the atoms, as in an electride, count as an atom's unless the density has a maximum there.", "The values leave out spin–orbit coupling.", "The remaining notes are on the crystal's structure and ground state.", "r²SCAN puts the magnetic metals Cr, Fe and Co too low in energy beside many of their compounds, so one that has been made can seem unstable, most of all where that element is among its competing phases.", "r²SCAN can give a metal moments that are too large, or that the real one lacks, and can choose the wrong order."], "values": {"mean_charges_e": {"Ni": -0.13, "Co": 0.04, "Sb": 0.22}, "mean_basin_volumes_Å3": {"Ni": 11.5, "Co": 11.3, "Sb": 16.5}}, "structure": {"cell": {"a": 3.673, "c": 3.768}, "sites": [["Ni", "2e", 0, 0.5, 0.5], ["Co", "1a", 0, 0, 0], ["Sb", "1c", 0.5, 0.5, 0]], "relaxed_in": "r²SCAN", "starting_structure": "a calculated one from the Alexandria database"}, "ground_state": {"method": "r²SCAN", "program": "our DFT code", "energy_above_hull_meV_per_atom": 148, "magnetic_order": "ferromagnetic"}, "run_times": {"this_property": ["Our DFT code, r²SCAN single point with Bader charges (4 atoms, 3,888 k-points, spin-polarised): 88 s on 4 vCPUs (AMD EPYC)."]}}